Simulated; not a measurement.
{"formula": "Y2Mo3Si4", "space_group": "P2_1/c", "property": "core-level binding energy in X-ray photoemission", "of": {"line": "Si 2p3/2"}, "method": {"name": "HSE06 without the valence electrons' spin–orbit coupling, with a core electron lifted to the Fermi level on one atom in a supercell of 72 atoms, and the valence electrons relaxed (ΔSCF)", "program": "dft", "known_error": "In our tests without moments, this calculation in HSE06 missed 25 measured lines of B to Ti by 0.45 eV on average, mostly on the low side."}, "notes": ["The sites of Si are numbered as the structure lists them, and a value without a site is the mean over its atoms.", "The energies are the calculation's own, with no measured line to set their scale. In the supercell, the DFT code's search for a lower state of the electrons was off. Satellites, vibrations and surfaces are left out.", "The remaining notes are on the crystal's structure and ground state.", "A real form can lie above another if it is made at high pressure or temperature. DFT can also misrank two forms, as r²SCAN puts rutile above anatase, and hcp Co above bcc."], "caution": "The crystal's structure or ground state is in some doubt; see the notes after the results.", "values": {"binding_energy_from_the_fermi_level_eV": 98.95, "binding_energy_from_the_fermi_level_by_site_eV": {"Si1": 99.03, "Si2": 98.87}, "counted_from": "the Fermi level"}, "structure": {"cell": {"a": 6.848, "b": 6.913, "c": 6.737, "beta": 108.86}, "sites": [["Y", "4e", 0.3088, 0.17, 0.4374], ["Mo", "2a", 0, 0, 0], ["Mo", "4e", 0.2497, 0.6624, 0.2513], ["Si", "4e", 0.0056, 0.6313, 0.8727], ["Si", "4e", 0.4094, 0.5454, 0.6307]], "relaxed_in": "r²SCAN", "starting_structure": "a calculated one from the Materials Project"}, "ground_state": {"method": "r²SCAN", "program": "dft", "energy_above_hull_meV_per_atom": 7, "magnetic_order": "none"}, "notes_on_the_results": {"notes": ["The same calculation in plain r²SCAN gives a mean of 100.53 eV. Part of that difference is the core's own, and alike in all of the element's crystals.", "The remaining notes are on the crystal's structure and ground state.", "The crystal lies 7 meV per atom above another structure of this formula, one built by analogy with a form of Lu₂Mo₃Si₄, in space group Pnma."]}, "run_times": {"this_property": ["HSE06 single point (18 atoms, 96 k-points): 54 s on 16 vCPUs (AMD EPYC).", "HSE06 ΔSCF core-level binding energy from a ground state and a spin-polarised core-hole run, 2 runs (72 atoms, 24 k-points): 2.4 to 2.8 h each on 32 vCPUs (Intel Xeon).", "r²SCAN single point (18 atoms, 96 k-points): 19 s on 4 vCPUs (AMD EPYC).", "r²SCAN ΔSCF core-level binding energy from a ground state and a spin-polarised core-hole run, 2 runs (72 atoms, 24 k-points): 7.0 to 7.7 min each on 16 vCPUs (AMD EPYC).", "Together these used 172 vCPU-hours."]}}